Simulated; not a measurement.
{"material": "YPt₃ on N-terminated diamond(001)", "family": "contacts to diamond", "design": {"semiconductor": "diamond", "face": "(001)", "contact": "YPt3", "termination": "N"}, "name": "YPt₃ on N-terminated diamond(001)", "semiconductor": "diamond", "semiconductor_face": "(001)", "contact": "YPt3", "contact_structure": "relaxed from COD 1537937", "contact_space_group": "Pm-3m", "spin": "none, so any magnetic order is left out", "terminating_element": "N", "segregated_element": null, "method": "Periodic cells of alternating semiconductor and contact, each with two interfaces and its own orientation of the contact, which takes the strain. The learned potential PET-MAD chose each cell's endings and arrangement. Our DFT code then relaxed all but the semiconductor's middle in r²SCAN (PAW, 480 eV). A barrier joins r²SCAN's Fermi level to the bulk's HSE06 band edges through the electrostatic potential in that middle, with spin–orbit coupling in the valence edge. It and the interface energy are means of the cell's two interfaces. The interface energy is against the bulk semiconductor and the strained contact, whose strain energy is the learned potential's, at the chemical potentials given, which are in the middle of any range that is left free, and against the pure element for any added atoms. That with no reservoir has each cell at the potentials that favour it least, of those that the two crystals allow. A relaxation has settled once its forces are under 0.12 eV/Å and the next step promises under 0.03 eV, or once they are under 0.35 eV/Å and two steps have gained under 0.03 eV.", "check_against_measurements": {"summary": "This method failed its comparison with measurements on such contacts. Against published hole barriers of 38 contacts on bare or terminated diamond, it was 0.62 eV off (root mean square), and 0.31 eV too high on average. The difference between two contacts or terminations was 0.66 eV off, which ties with the 0.67 eV of predicting none. Compounds and interface energies are unchecked. That comparison came before terminated faces were made to keep their order, and a rerun of most of those cases was no better. The calculated gap is 5.30 eV, against a measured 5.47 (as quoted by Baumann and Nemanich, Journal of Applied Physics 83, 2072, 1998). So these values are this method's, and aren't known to be a real contact's.", "properties": {}}, "notes": ["with one cell, the barrier is that of the arrangement found, and another search could give a different one", "every interface is clean and at 0 K; the search lets the outer 3 to 4 Å of each crystal mix, which for a reactive metal can take up most or all of the contact, as that may be only 11 Å thick", "the search is short and can miss the lowest arrangement, and the barriers have no image lowering or band bending", "the k-mesh is shifted to leave out the zone's centre, so states at a band's very edge aren't sampled; a negative barrier means that the Fermi level lies in the band, and its size is rough", "VASP supplied the band edges' small steps from the k-mesh to the true extrema, and the spin–orbit shift", "each face has one terminating atom for each of its outer atoms, and the search favoured arrangements that keep that layer on it under the contact"], "electron_barrier_eV": 3.4, "hole_barrier_eV": 1.9, "hse06_band_gap_eV": 5.3, "interface_energy_J_per_m2": 2.85, "interface_energy_with_no_reservoir_J_per_m2": 3.93, "values_are": "means over the cells", "cells_without_a_result": 0, "barrier_standard_error_eV": 0.17, "barrier_standard_error_is": "from the 0.17 eV by which such a contact's cells usually scatter", "chemical_potentials_against_the_elements_eV": {"C": 0.0, "Y": -2.14, "Pt": -0.71}, "cells": [{"contact_face": "(100)", "contact_strains_percent": [-2.8, -2.8], "area_angstrom2": 31.7, "formula": "C110N10Pt18Y8", "electron_barrier_eV": 3.4, "hole_barrier_eV": 1.9, "interface_energy_J_per_m2": 2.85, "k_mesh": [6, 6, 1], "largest_force_eV_per_angstrom": 0.286, "relaxation_settled": true, "thickest_mixed_layer_angstrom": 0.0, "contact_atoms": 26, "contact_atoms_over_3.6_angstrom_from_the_semiconductors": 20, "structure_from_the_learned_potential": {"lattice_angstrom": [[2.518, 5.035, 0.0], [-5.035, 2.518, 0.0], [-2.533, -1.26, 37.057]], "species": ["Pt", "Pt", "Pt", "Pt", "Pt", "Y", "Y", "N", "N", "N", "N", "N", "C", "C", "C", "C", "C", "C", "C", "C", "C", "C", "C", "C", "C", "C", "C", "C", "C", "C", "C", "C", "C", "C", "C", "C", "C", "C", "C", "C", "C", "C", "C", "C", "C", "C", "C", "C", "C", "C", "C", "C", "C", "C", "C", "C", "C", "C", "C", "C", "C", "C", "C", "C", "C", "C", "C", "C", "C", "C", "C", "C", "C", "C", "C", "C", "C", "C", "C", "C", "C", "C", "C", "C", "C", "C", "C", "C", "C", "C", "C", "C", "C", "C", "C", "C", "C", "C", "C", "C", "C", "C", "C", "C", "C", "C", "C", "C", "C", "C", "C", "C", "C", "C", "C", "C", "C", "C", "C", "C", "C", "C", "N", "N", "N", "N", "N", "Y", "Y", "Pt", "Pt", "Pt", "Pt", "Pt", "Pt", "Pt", "Y", "Y", "Pt", "Pt", "Pt", "Pt", "Pt", "Pt", "Y", "Y"], "cartesian_positions_angstrom": [[-0.655, 4.398, -14.737], [-4.39, 3.131, -14.734], [-1.898, 1.873, -14.725], [-3.148, 5.655, -14.73], [-0.009, 2.504, -12.744], [1.259, 5.016, -12.582], [-2.522, 3.771, -12.488], [-0.003, 2.511, -10.661], [-0.002, 5.043, -10.631], [2.52, 5.022, -10.631], [-2.504, 5.035, -10.603], [-2.54, 2.517, -10.6], [0.002, 1.236, -9.822], [-0.004, 3.792, -9.827], [-2.53, 1.264, -9.806], [-2.509, 6.285, -9.804], [-2.519, 3.777, -9.769], [-1.26, 1.264, -8.896], [-3.785, 3.78, -8.882], [1.257, 3.778, -8.896], [-1.26, 6.287, -8.882], [-1.249, 3.769, -8.884], [-1.257, 5.03, -8.0], [-1.255, 2.512, -8.004], [1.259, 5.039, -8.01], [1.258, 2.522, -8.008], [-3.781, 2.511, -8.007], [-2.518, 5.029, -7.111], [0.002, 5.034, -7.115], [0.004, 2.515, -7.114], [0.0, -0.007, -7.116], [-2.522, 2.516, -7.117], [-2.519, 6.289, -6.223], [-0.002, 1.253, -6.226], [0.005, 6.29, -6.226], [-0.0, 3.775, -6.224], [-2.516, 3.77, -6.225], [-1.26, 3.781, -5.334], [-1.256, 6.299, -5.338], [-1.258, 1.257, -5.335], [-3.776, 3.775, -5.339], [1.258, 3.772, -5.333], [-1.257, 2.518, -4.45], [-1.258, 5.04, -4.447], [-3.777, 2.52, -4.445], [1.256, 5.033, -4.448], [1.26, 2.512, -4.446], [0.0, 5.036, -3.561], [-2.518, 2.518, -3.561], [-2.518, 5.036, -3.561], [0.0, 0.0, -3.561], [0.0, 2.518, -3.561], [0.0, 6.294, -2.67], [-2.518, 3.777, -2.67], [-2.518, 6.294, -2.67], [0.0, 1.259, -2.67], [0.0, 3.777, -2.67], [1.259, 3.777, -1.78], [-1.259, 1.259, -1.78], [-1.259, 3.777, -1.78], [-1.259, 6.294, -1.78], [-3.777, 3.777, -1.78], [1.259, 5.036, -0.89], [-1.259, 2.518, -0.89], [-1.259, 5.036, -0.89], [-3.777, 2.518, -0.89], [1.259, 2.518, -0.89], [-2.518, 5.036, 0.0], [0.0, 0.0, 0.0], [0.0, 2.518, 0.0], [0.0, 5.036, 0.0], [-2.518, 2.518, 0.0], [-2.518, 6.294, 0.89], [0.0, 1.259, 0.89], [0.0, 3.777, 0.89], [-2.518, 1.259, 0.89], [-2.518, 3.777, 0.89], [-1.259, 3.777, 1.78], [-1.259, 6.294, 1.78], [-3.777, 3.777, 1.78], [1.259, 3.777, 1.78], [-1.259, 1.259, 1.78], [-1.259, 5.036, 2.67], [-3.777, 2.518, 2.67], [1.259, 2.518, 2.67], [1.259, 5.036, 2.67], [-1.259, 2.518, 2.67], [0.0, 2.518, 3.561], [0.0, 5.036, 3.561], [-2.518, 2.518, 3.561], [-2.518, 5.036, 3.561], [0.0, 0.0, 3.561], [-2.516, 6.294, 4.449], [0.003, 1.258, 4.45], [-2.517, 3.776, 4.447], [-2.518, 1.259, 4.45], [0.004, 3.776, 4.451], [1.264, 3.778, 5.339], [-1.258, 1.255, 5.338], [-1.259, 6.299, 5.343], [-1.259, 3.781, 5.339], [-3.773, 3.778, 5.339], [-3.779, 2.521, 6.233], [1.259, 5.034, 6.228], [1.26, 2.52, 6.226], [-1.254, 5.038, 6.23], [-1.258, 2.516, 6.222], [0.006, 5.034, 7.119], [-2.52, 5.036, 7.118], [-2.518, 2.517, 7.112], [0.004, 2.515, 7.117], [-0.004, 0.001, 7.127], [-2.52, 1.262, 7.994], [-2.53, 3.78, 7.994], [0.004, 3.77, 8.0], [-2.522, 6.29, 8.011], [-0.0, 1.265, 8.011], [-1.266, 3.777, 8.882], [-1.273, 1.261, 8.916], [-1.249, 6.285, 8.917], [1.252, 3.793, 8.938], [-3.774, 3.759, 8.938], [-1.283, 2.513, 9.705], [-1.243, 5.034, 9.714], [1.253, 5.044, 9.741], [-3.776, 2.506, 9.74], [-3.775, 5.034, 9.775], [-1.294, 3.765, 11.593], [2.506, 5.02, 11.696], [1.227, 2.514, 11.857], [-0.655, 1.875, 13.836], [-1.904, 5.658, 13.841], [0.584, 4.401, 13.846], [-3.147, 3.132, 13.847], [1.239, 2.508, 16.02], [-0.021, 6.285, 15.928], [2.497, 5.026, 15.959], [-1.279, 3.765, 15.973], [-0.649, 1.877, 18.083], [-1.908, 5.654, 18.083], [-3.167, 3.136, 18.084], [0.61, 4.395, 18.084], [1.238, 2.507, 20.238], [-0.019, 6.285, 20.143], [2.498, 5.022, 20.197], [-1.278, 3.766, 20.209]]}, "structure_relaxed_in_r2scan": {"lattice_angstrom": [[2.518, 5.035, 0.0], [-5.035, 2.518, 0.0], [-2.529, -1.258, 36.909]], "species": ["Pt", "Pt", "Pt", "Pt", "Pt", "Y", "Y", "N", "N", "N", "N", "N", "C", "C", "C", "C", "C", "C", "C", "C", "C", "C", "C", "C", "C", "C", "C", "C", "C", "C", "C", "C", "C", "C", "C", "C", "C", "C", "C", "C", "C", "C", "C", "C", "C", "C", "C", "C", "C", "C", "C", "C", "C", "C", "C", "C", "C", "C", "C", "C", "C", "C", "C", "C", "C", "C", "C", "C", "C", "C", "C", "C", "C", "C", "C", "C", "C", "C", "C", "C", "C", "C", "C", "C", "C", "C", "C", "C", "C", "C", "C", "C", "C", "C", "C", "C", "C", "C", "C", "C", "C", "C", "C", "C", "C", "C", "C", "C", "C", "C", "C", "C", "C", "C", "C", "C", "C", "C", "C", "C", "C", "C", "N", "N", "N", "N", "N", "Y", "Y", "Pt", "Pt", "Pt", "Pt", "Pt", "Pt", "Pt", "Y", "Y", "Pt", "Pt", "Pt", "Pt", "Pt", "Pt", "Y", "Y"], "cartesian_positions_angstrom": [[-0.669, 4.432, -14.692], [-4.376, 3.109, -14.692], [-1.882, 1.88, -14.686], [-3.163, 5.66, -14.688], [-0.005, 2.513, -12.695], [1.256, 5.029, -12.595], [-2.524, 3.77, -12.544], [0.001, 2.51, -10.649], [-0.006, 5.035, -10.632], [2.526, 5.027, -10.638], [-2.49, 5.031, -10.617], [-2.544, 2.515, -10.616], [0.005, 1.234, -9.831], [-0.0, 3.786, -9.833], [-2.53, 1.265, -9.828], [-2.503, 6.282, -9.829], [-2.518, 3.773, -9.786], [-1.259, 1.254, -8.911], [-3.781, 3.776, -8.893], [1.261, 3.769, -8.911], [-1.258, 6.289, -8.9], [-1.252, 3.77, -8.897], [-1.253, 5.032, -8.017], [-1.255, 2.512, -8.021], [1.258, 5.029, -8.028], [1.257, 2.515, -8.015], [-3.778, 2.511, -8.017], [-2.515, 5.031, -7.123], [0.004, 5.032, -7.122], [-0.001, 2.513, -7.12], [-0.002, -0.006, -7.127], [-2.515, 2.515, -7.124], [-2.518, 6.29, -6.236], [0.004, 1.252, -6.235], [-0.0, 6.292, -6.233], [0.003, 3.773, -6.232], [-2.517, 3.772, -6.233], [-1.258, 3.773, -5.341], [-1.26, 6.292, -5.341], [-1.256, 1.255, -5.344], [-3.775, 3.774, -5.34], [1.262, 3.771, -5.34], [-1.259, 2.512, -4.452], [-1.258, 5.032, -4.451], [-3.777, 2.515, -4.45], [1.258, 5.032, -4.452], [1.258, 2.514, -4.449], [0.0, 5.036, -3.561], [-2.518, 2.518, -3.561], [-2.518, 5.036, -3.561], [0.0, 0.0, -3.561], [0.0, 2.518, -3.561], [0.0, 6.294, -2.67], [-2.518, 3.777, -2.67], [-2.518, 6.294, -2.67], [0.0, 1.259, -2.67], [0.0, 3.777, -2.67], [1.259, 3.777, -1.78], [-1.259, 1.259, -1.78], [-1.259, 3.777, -1.78], [-1.259, 6.294, -1.78], [-3.777, 3.777, -1.78], [1.259, 5.036, -0.89], [-1.259, 2.518, -0.89], [-1.259, 5.036, -0.89], [-3.777, 2.518, -0.89], [1.259, 2.518, -0.89], [-2.518, 5.036, 0.0], [0.0, 0.0, 0.0], [0.0, 2.518, 0.0], [0.0, 5.036, 0.0], [-2.518, 2.518, 0.0], [-2.518, 6.294, 0.89], [0.0, 1.259, 0.89], [0.0, 3.777, 0.89], [-2.518, 1.259, 0.89], [-2.518, 3.777, 0.89], [-1.259, 3.777, 1.78], [-1.259, 6.294, 1.78], [-3.777, 3.777, 1.78], [1.259, 3.777, 1.78], [-1.259, 1.259, 1.78], [-1.259, 5.036, 2.67], [-3.777, 2.518, 2.67], [1.259, 2.518, 2.67], [1.259, 5.036, 2.67], [-1.259, 2.518, 2.67], [0.0, 2.518, 3.561], [0.0, 5.036, 3.561], [-2.518, 2.518, 3.561], [-2.518, 5.036, 3.561], [0.0, 0.0, 3.561], [-2.507, 6.294, 4.449], [0.002, 1.259, 4.449], [-2.513, 3.776, 4.45], [-2.516, 1.259, 4.451], [0.01, 3.777, 4.45], [1.269, 3.777, 5.339], [-1.256, 1.258, 5.341], [-1.255, 6.296, 5.348], [-1.252, 3.78, 5.338], [-3.774, 3.778, 5.339], [-3.774, 2.522, 6.234], [1.261, 5.036, 6.231], [1.261, 2.519, 6.228], [-1.255, 5.034, 6.233], [-1.255, 2.52, 6.226], [0.006, 5.032, 7.129], [-2.518, 5.038, 7.126], [-2.515, 2.52, 7.125], [0.004, 2.518, 7.124], [0.001, 0.001, 7.133], [-2.514, 1.26, 8.006], [-2.519, 3.782, 8.006], [0.005, 3.769, 8.008], [-2.52, 6.295, 8.019], [0.001, 1.262, 8.017], [-1.257, 3.776, 8.9], [-1.27, 1.264, 8.936], [-1.245, 6.284, 8.934], [1.256, 3.79, 8.943], [-3.772, 3.763, 8.941], [-1.279, 2.515, 9.726], [-1.23, 5.036, 9.728], [1.252, 5.037, 9.745], [-3.773, 2.514, 9.742], [-3.774, 5.035, 9.764], [-1.278, 3.77, 11.656], [2.51, 5.029, 11.706], [1.243, 2.515, 11.807], [-0.633, 1.881, 13.797], [-1.914, 5.661, 13.801], [0.58, 4.434, 13.803], [-3.128, 3.11, 13.806], [1.245, 2.512, 15.932], [-0.014, 6.289, 15.848], [2.502, 5.03, 15.929], [-1.273, 3.771, 15.94], [-0.645, 1.883, 18.011], [-1.904, 5.66, 18.012], [-3.162, 3.142, 18.011], [0.614, 4.401, 18.012], [1.244, 2.512, 20.175], [-0.015, 6.289, 20.091], [2.502, 5.03, 20.082], [-1.274, 3.771, 20.093]]}}], "notes_on_the_results": {"notes": ["the search could add or remove atoms at the chemical potentials given, as if from a reservoir, and the interface energy includes what that gained; had the two crystals been their only source, with pure elements left over, the same cells would give 3.93 J/m², or less if those elements reacted in turn"]}, "run_times": ["structure search with the learned potential PET-MAD (146 atoms): 1,224 s on 16 vCPUs (AMD EPYC).", "r²SCAN relaxation in our DFT code (146 atoms): 170 s on 16 vCPUs (Intel Xeon).", "r²SCAN single point in our DFT code (146 atoms): 823 s on 16 vCPUs (AMD EPYC)."]}